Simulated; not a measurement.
{"formula": "Mg3HgTe4", "space_group": "P-43m", "property": "large polarons", "method": {"name": "r²SCAN+rVV10, by Fröhlich's model and Feynman's solution of it, from the band masses, the Born charges and the vibrations at Γ, with the response to a field in r²SCAN", "program": "dft", "known_error": "In our tests on six simple semiconductors and halides, the electrons' coupling lay within 20% of the value that follows from measurements in five (listed by Devreese, arXiv:cond-mat/0004497) and was half of it in CuCl (whose measured phonon we took from memory), and holes, edges of d or f bands and compounds of Pb, Bi or Po weren't tested."}, "notes": ["Spin–orbit coupling is left out. Where the edge is made of the p, d or f levels of Hg or Te, it can change a mass severalfold, and the other values change with the mass.", "Masses are in electron masses, at the polar phonons' energy from each band edge, and α is the Fröhlich coupling. The model leaves out short-range forces, which can trap a carrier whatever its α.", "The remaining notes are on the crystal's structure and ground state.", "The gap in r²SCAN+rVV10 is typically 20 to 30% too narrow, by our tests.", "With spin–orbit coupling a gap in r²SCAN+rVV10 is usually too narrow, so it needn't be nearer the real one than the gap without."], "caution": "Some of these results are doubtful; see the notes after them.", "structure": {"cell": {"a": 6.46}, "sites": [["Mg", "3c", 0, 0.5, 0.5], ["Hg", "1a", 0, 0, 0], ["Te", "4e", 0.2538, 0.2538, 0.2538]], "relaxed_in": "r²SCAN+rVV10", "starting_structure": "a calculated one, made by putting other elements into a structure from the Materials Project or the Crystallography Open Database and relaxing it with the learned potential PET-OMat"}, "values": {"electron_frohlich_coupling": null, "electron_polaron_binding_meV": null, "electron_polaron_mass_m_e": null, "hole_frohlich_coupling": null, "hole_polaron_binding_meV": null, "hole_polaron_mass_m_e": null, "mean_longitudinal_polar_phonon_meV": null}, "ground_state": {"method": "r²SCAN+rVV10", "program": "dft", "energy_above_hull_meV_per_atom": 10, "magnetic_order": "none"}, "notes_on_the_results": {"notes": ["A polar vibration is so soft that the coupling depends on small errors in the forces. The lowest polar one lies at 31 cm⁻¹, and its kinetic energy is 48% Te and 43% Hg.", "ε∞ is 6.30 and ε₀ is 9.99, and 1/ε∞ − 1/ε₀, as a mean over directions, is 0.0587. The longitudinal polar modes that screen most lie between 4 and 35 meV. One mean stands for them only roughly. Of all this, only ε∞ counts as a value.", "Electrons, at Γ: the conductivity mass is 0.16, and α uses ⟨√m⟩² = 0.16. Summed over the polar modes, α is 0.70, and with a mean phonon of 19 meV the length √(ħ/2mω) is 35.4 Å. The polaron is bound by 13.1 meV, and its mass is 0.18. None of these numbers for the electrons counts as a value, since they rest on that soft vibration, and since in r²SCAN+rVV10 another valley, or a flat stretch of the band, lies within 0.05 eV of their edge, and the model leaves that out.", "Holes, at Γ: the conductivity mass is 0.87, and α uses ⟨√m⟩² = 0.88, over 3 bands. Summed over the polar modes, α is 1.63, and with a mean phonon of 19 meV the length √(ħ/2mω) is 15.2 Å. The polaron is bound by 30.9 meV, and its mass is 1.2. With the band's anisotropy, the coupling is taken to add to the polaron's mass as α = 1.82 would in a round band. The bands' mixing, which is left out, would make the polaron heavier. By direction and band, the masses run from about 0.13 to 4.6 or more, so one mass stands for them only roughly. None of these numbers for the holes counts as a value, since they rest on that soft vibration."]}, "run_times": {"this_property": ["r²SCAN+rVV10 finite-difference Γ-point phonons with their ground state (8 atoms, 54 k-points): 86 s on 16 vCPUs (Intel Xeon).", "r²SCAN DFPT permittivity and Born charges with their ground state (8 atoms, 54 k-points, 96-point k-mesh for the field's response in a reduced basis): 2.9 min on 4 vCPUs (Intel Xeon).", "r²SCAN+rVV10 single point with band energies, 3 runs (8 atoms, 32 k-points): from 8 s (bands at 2 k-points) to 29 s (bands at 49 k-points) on 4 vCPUs, summing to 49 s.", "Together these used 38 vCPU-minutes."]}}